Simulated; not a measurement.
{"formula": "Co2P3O10", "space_group": "C2/c", "property": "orbital make-up of the electronic states", "method": {"name": "r²SCAN+U (U = 2.3 eV on Co), with Löwdin's projections of the states", "program": "our DFT code", "known_error": "In our tests on eleven compounds of Cr to Ni, VASP's U, which acts on other orbitals than our DFT code's, gave the d states 1 to 9 points more of the valence edge, in one made the lowest empty state another band's, and moved the d states' centre up by up to 0.4 eV and the anion's p down by up to 0.6 in the five where those were compared, while another choice of orbitals often changes a share by 10 to 60% of itself."}, "notes": ["Our DFT code projects the states on free atoms' orbitals, made orthogonal by Löwdin's method, and our own script averages over energy, so counts and shares are approximate.", "A shell's centre is the mean energy of the middle 80% of its filled states, over all its element's atoms, and its marks are the means around their 10% and 90% points. Its count includes its share of the bonds, so a formally empty shell has one too.", "Energies are from the valence-band top, and states are counted down to −12 eV. A shell may have gaps between its marks, so its centre is a mean and needn't be a level. Weight in a distant band can pull a mark far out, and the centre too.", "The U lowers the filled states of the shell that it acts on and raises the empty ones, so these figures depend on its size.", "The shares of the highest filled and the lowest empty state are means over any states that are degenerate with them. Those within 0.3 eV can differ, since a flatter band nearby can outweigh that state.", "The rest of the states lies in shells that aren't named, such as most elements' outer s, or in no orbital, as between the atoms. Most metals' empty p shells aren't projected on, so their neighbours' counts and shares take in part of that weight.", "The remaining notes are on the crystal's structure and ground state.", "In our tests on oxides, the gap in r²SCAN with a U missed measured ones by 0.5 eV on average, and was about as often too wide as too narrow.", "r²SCAN+U can choose the wrong magnetic order, or give one to a crystal that really has none."], "caution": "Some of these results are doubtful; see the notes after them.", "values": {"filled_shells": {"Co 3d": {"electrons_per_atom": 7.0, "centre_eV": -3.88, "lower_mark_eV": -7.0, "upper_mark_eV": -0.9}, "P 3p": {"electrons_per_atom": 1.1, "centre_eV": -6.49, "lower_mark_eV": -10.5, "upper_mark_eV": -2.9}, "O 2p": {"electrons_per_atom": 5.1, "centre_eV": -4.03, "lower_mark_eV": -8.0, "upper_mark_eV": -1.5}}, "shares_within_0.3_eV_of_the_valence_band_top_percent": {"Co 3d": 73, "O 2p": 24, "P 3p": 1, "the rest": 1}, "shares_within_0.3_eV_of_the_conduction_band_bottom_percent": {"Co 3d": 61, "O 2p": 37, "P 3p": 1, "the rest": 1}, "shares_of_the_highest_filled_state_percent": {"Co 3d": 70, "O 2p": 28, "P 3p": 1, "the rest": 1}, "shares_of_the_lowest_empty_state_percent": {"Co 3d": 62, "O 2p": 36, "P 3p": 1, "the rest": 1}}, "structure": {"cell": {"a": 13.455, "b": 7.894, "c": 9.384, "beta": 114.44}, "sites": [["Co", "8f", 0.2634, -0.0451, 0.0111], ["P", "4e", 0, 0.5725, 0.25], ["P", "8f", 0.1856, 0.2322, 0.7511], ["O", "8f", 0.0623, 0.3035, 0.6816], ["O", "8f", 0.0786, 0.472, 0.3846], ["O", "8f", 0.1827, 0.0555, 0.8118], ["O", "8f", 0.2127, 0.2292, 0.6071], ["O", "8f", 0.242, 0.1483, 0.125]], "relaxed_in": "r²SCAN+U (U = 2.3 eV on Co)", "starting_structure": "a calculated one from the Materials Project"}, "ground_state": {"method": "r²SCAN+U", "program": "our DFT code", "energy_above_hull_meV_per_atom": 53, "magnetic_order": "antiferromagnetic"}, "notes_on_the_results": {"notes": ["What a shell has below the lowest energy that is counted, as in the 2s bands of N, O and F, is left out, so its count can be short. That limit may run through a band here, so the marks and centres of P 3p may depend on it.", "The remaining notes are on the crystal's structure and ground state.", "The crystal's relaxation moved far from the starting structure.", "Another structure of this formula, one from the Materials Project in space group P2_1/m, lies 26 meV per atom below the crystal.", "The electrons with a U may settle in several states, and this is the lowest that a search found in this cell."]}, "run_times": {"this_property": ["Our DFT code, r²SCAN+U single point with density of states (30 atoms, 100 k-points, 567-point k-mesh for the density of states, spin-polarised): 5.4 min on 16 vCPUs (AMD EPYC)."]}}